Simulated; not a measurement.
{"formula": "LaSn2Bi2", "space_group": "Cmcm", "property": "plasma frequency and Fermi velocity", "method": {"name": "r²SCAN+rVV10", "program": "The DFT code and BoltzTraP2 26.3.1", "known_error": "In our tests on 28 metals, its plasma frequencies missed the measured ones by 13% in the median and were mostly too high, most of all in the magnets Fe and FeSn, at 1.7 and 2.6 times the measured."}, "notes": ["BoltzTraP2 interpolated the bands from 13072 irreducible k-points. The sums over the Fermi surface are at 300 K, without spin–orbit coupling. The plasma frequency is Drude's, unscreened. All electrons are taken to have one mean free path λ, which isn't calculated. Correlations that make electrons heavier are left out."], "structure": {"cell": {"a": 4.444, "b": 27.049, "c": 4.911}, "sites": [["La", "4c", 0, 0.1502, 0.25], ["Sn", "4c", 0, 0.5408, 0.25], ["Sn", "4c", 0, 0.9486, 0.25], ["Bi", "4c", 0, 0.3605, 0.25], ["Bi", "4c", 0, 0.7513, 0.25]], "relaxed_in": "r²SCAN+rVV10", "starting_structure": "a calculated one from the Alexandria database"}, "values": {"plasma_frequency_eV": 4.92, "rms_fermi_velocity_1e5_m_per_s": 6.88, "resistivity_times_mean_free_path_1e-16_ohm_m2": 15.4, "lowest_plasma_frequency_eV": 3.88, "highest_plasma_frequency_eV": 5.53, "resistivity_times_mean_free_path_along_best_axis_1e-16_ohm_m2": 12.8, "resistivity_times_mean_free_path_along_worst_axis_1e-16_ohm_m2": 21.3}, "ground_state": {"method": "r²SCAN+rVV10", "program": "dft", "energy_above_hull_meV_per_atom": 90, "magnetic_order": "none"}, "notes_on_the_results": {"notes": ["The plasma frequency is 5.53 eV along c, 5.18 along a and 3.88 along b, with a root mean square of 4.92. On their own k-mesh, these sums have 0.58 states per eV and atom at the Fermi level.", "The resistivity times λ is 12.8 × 10⁻¹⁶ Ω m² along c, 14.4 along a and 21.3 along b, with a harmonic mean of 15.4."]}, "run_times": {"this_property": ["r²SCAN+rVV10 single point with band energies, 23 runs (10 atoms, 160 k-points): from 12 s (bands at 79 k-points) to 2.8 min (bands at 1,867 k-points) on 16 vCPUs (AMD EPYC), summing to 20 min.", "BoltzTraP2, band interpolation and Boltzmann transport, 5 runs (10 atoms): from 4 s (8 bands, 79 irreducible k-points) to 35 s (8 bands, 2,300 irreducible k-points) on 4 vCPUs (AMD EPYC), summing to 58 s.", "BoltzTraP2, band interpolation and Boltzmann transport, 2 runs (10 atoms, 8 bands): 2.5 min (6,352 irreducible k-points) and 11 min (13,072 irreducible k-points) on 32 vCPUs (AMD EPYC).", "Together these used 12 vCPU-hours."]}}